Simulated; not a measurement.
{"material": "amorphous Sb₃₂As₂₁Te₄₇", "nominal_atomic_percent": {"As": 21.0, "Sb": 32.0, "Te": 47.0}, "how_its_cells_were_made": "A learned potential (a NEP) cooled 6 melts of about 100 atoms (starting temperature 1200 K) at 0.7 to 2.1 K/ps, under 0.3 GPa, and another, PET-MAD, annealed them. VASP, in r²SCAN+rVV10 without spin, then relaxed each glass's atoms and volume at 0 K. The melts were cooled under a load, which was chosen to bring six trial glasses near their measured densities. So fast a quench leaves more disorder than a real glass has, and the composition may really crystallise or unmix.", "remarks": ["Some of these results are doubtful; see the notes after them."], "cell": "Number 1 of 5. One cell's values scatter about the glass's.", "atoms_in_the_cell": {"As": 21, "Sb": 33, "Te": 48}, "structure": {"method": "A learned potential's quench, last relaxed in r²SCAN+rVV10 by our DFT code.", "cubic_cell_side_angstrom": 15.051, "positions_angstrom": {"As": [[0.37, 7.04, 11.06], [13.62, 0.16, 11.58], [2.74, 13.76, 11.56], [5.48, 5.83, 3.28], [0.66, 12.41, 11.49], [13.09, 8.12, 7.01], [3.74, 10.36, 6.84], [11.2, 3.56, 10.11], [9.58, 5.41, 12.34], [3.17, 9.37, 10.22], [7.4, 14.56, 11.57], [14.29, 2.55, 11.81], [14.79, 14.59, 4.61], [12.42, 11.69, 5.57], [4.05, 8.31, 8.19], [9.54, 7.2, 10.62], [4.04, 7.39, 4.58], [1.74, 6.67, 4.02], [4.69, 3.81, 4.52], [3.84, 5.5, 1.47], [0.72, 9.19, 9.84]], "Sb": [[2.28, 4.09, 3.37], [13.78, 1.9, 5.46], [7.32, 3.96, 8.74], [3.02, 11.47, 14.81], [9.81, 10.93, 5.33], [12.57, 12.95, 3.21], [6.72, 8.71, 8.3], [10.02, 11.43, 9.48], [13.27, 9.34, 4.63], [7.13, 11.22, 0.21], [4.87, 7.75, 14.81], [0.35, 0.3, 2.09], [11.47, 2.22, 2.12], [11.95, 6.4, 13.14], [13.04, 3.94, 14.07], [14.66, 13.71, 13.59], [6.19, 10.76, 5.78], [10.1, 2.58, 6.3], [11.3, 0.86, 12.8], [1.67, 0.27, 9.58], [13.82, 6.57, 1.85], [8.41, 15.03, 0.46], [5.98, 4.55, 13.01], [13.75, 3.35, 9.25], [7.18, 13.86, 8.29], [0.97, 5.81, 6.49], [7.6, 3.6, 2.09], [4.27, 5.53, 6.55], [3.58, 11.87, 9.05], [4.76, 10.21, 3.31], [10.6, 9.22, 1.37], [2.36, 14.56, 5.3], [12.81, 9.9, 11.85]], "Te": [[12.19, 0.02, 0.3], [2.56, 8.9, 0.97], [5.32, 10.22, 13.24], [7.88, 6.33, 14.22], [4.28, 0.76, 8.5], [0.87, 12.29, 1.85], [1.88, 2.86, 11.92], [11.12, 0.17, 4.19], [13.38, 9.24, 0.82], [10.68, 8.24, 4.07], [2.15, 11.77, 4.31], [9.82, 13.35, 7.26], [9.74, 13.53, 12.47], [2.29, 0.49, 13.53], [6.09, 14.75, 13.84], [1.13, 13.12, 7.84], [14.14, 3.08, 2.62], [10.49, 1.12, 9.42], [7.34, 2.03, 6.65], [1.17, 10.3, 12.96], [1.36, 2.86, 6.24], [0.28, 5.51, 14.7], [6.92, 7.27, 10.73], [5.33, 12.65, 1.85], [7.16, 0.92, 2.84], [3.04, 0.76, 2.67], [12.94, 6.58, 10.25], [1.63, 5.19, 9.78], [8.14, 1.99, 11.08], [11.27, 5.64, 0.98], [9.94, 9.2, 7.66], [7.03, 6.07, 6.62], [6.61, 11.42, 9.76], [0.55, 8.96, 7.2], [9.94, 4.27, 4.04], [13.32, 5.75, 5.72], [10.31, 4.89, 8.0], [12.37, 11.93, 13.79], [5.82, 13.51, 5.82], [13.27, 0.67, 8.21], [8.88, 2.71, 14.76], [12.84, 11.57, 9.56], [10.06, 11.91, 2.14], [4.91, 3.4, 0.34], [3.81, 6.29, 12.61], [7.14, 9.0, 2.01], [9.96, 9.42, 12.04], [4.52, 3.38, 9.35]]}}, "density": {"method": "The volume that VASP's r²SCAN+rVV10 gave after the learned potential's quench.", "known_error": "It was about 4% under the measured density in 32 chalcogenide glasses and films.", "g_per_cm3": 5.71}, "thermal_conductivity": {"method": "Calculated by the harmonic theory of Allen and Feldman, in r²SCAN+rVV10 without spin, by our plane-wave PAW DFT code. That relaxed the cell's atoms again at its volume, to 0.003 eV/Å, and found its force constants by perturbation theory, at 300 eV and Γ. They were interpolated to 4×4×4 wavevectors, with the long-ranged forces of the Born charges. A mode's diffusivity sums its couplings to the others by the heat flux, and we gave that sum's delta function a Gaussian's standard deviation of 0.28 meV, which is four spacings of the lower half of the modes. The modes have Bose–Einstein statistics, and the structure is frozen at every temperature. Anharmonicity, the long free paths of sound waves, any electrons' heat and a film's interfaces are left out.", "known_error": "It usually reads low, and it failed its check on changes. For about 35 chalcogenide glasses and films at room temperature, it gave a median of about 0.75 of the measured value, and 0.6 to 1.15 for eight in ten. Most bulk selenides read about 0.7, as did Ge₂Sb₂Te₅, the best-measured film, while one laboratory's films and two Te-rich glasses mostly read high. It followed the changes among bulk Ge–Ga–Se glasses, but among like tellurides it did worse than assuming none. Other temperatures are unchecked, and many such glasses soften or crystallise below 600 K.", "at_300_k_w_per_m_k": 0.142, "along_x_y_and_z_at_300_k_w_per_m_k": [0.141, 0.143, 0.143], "by_temperature_w_per_m_k": {"100 K": 0.134, "150 K": 0.139, "200 K": 0.141, "250 K": 0.142, "300 K": 0.142, "400 K": 0.143, "500 K": 0.143, "600 K": 0.143}}, "dielectric_response": {"method": "Perturbation theory in r²SCAN+rVV10 by our DFT code, on one shifted k-point, with the ions' part from the harmonic modes at Γ. One soft mode can dominate that part in a cell.", "known_error": "These weren't checked against measurements, and defect levels in a quenched cell's gap can inflate them. In 99 chalcogenide cells the electronic constant was a median 6% above that of a method in VASP, and the static one 9%. In this cell, the program warned that the k-points may be too few for this response.", "electronic_dielectric_constant": 18.6, "static_dielectric_constant": 40.1, "mean_born_charges_e": {"As": -0.26, "Sb": 2.98, "Te": -1.93}}, "notes_on_the_results": {"remarks": ["2 of the 6 melts showed Bragg peaks at first, and ended amorphous only when cooled again, faster.", "1 of the 6 melts ended with crystallites or stacked layers, and is left out."]}, "run_times": ["r²SCAN+rVV10 relaxation, perturbation theory with a field and Allen–Feldman sums in our DFT code (102 atoms): 4,032 s on 16 vCPUs (AMD EPYC)."]}